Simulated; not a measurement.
{"formula": "Ag2HgSnSe4", "space_group": "Pmn2_1", "property": "point defect", "of": {"defect": "F on Se's site", "site": ["Se", "4b", 0.2554, 0.1562, 0.3665]}, "method": {"name": "HSE06 supercell at one k-point, with the atoms relaxed from where r²SCAN+rVV10 left them after a search in PBEsol, and corrected for its size, with r²SCAN+rVV10's changes of energy in a larger supercell of 96 atoms", "program": "VASP 6.6.1, with our DFT code for the band gap and the permittivities, and pydefect 0.10.1 for the correction", "known_error": "Twenty donors' levels were 0.13 eV from measured ones on average, but the eight deeper than 0.1 eV were 0.3 off and the worst 1.2; those tests had no larger supercell, no relaxation in the hybrid and no host whose gap r²SCAN closes."}, "notes": ["A shallow level's depth isn't the hybrid's own, since the model takes its mass and permittivity from the study in r²SCAN.", "The remaining notes are on the crystal's structure and ground state.", "r²SCAN+rVV10 puts Cu's and Ag's filled d levels too high, so such a compound's gap is typically 0.6 to 1.1 eV too narrow, and can close."], "caution": "Some of these results are doubtful; see the notes after them.", "structure": {"cell": {"a": 8.386, "b": 7.45, "c": 7.073}, "sites": [["Ag", "4b", 0.2438, 0.1794, 0], ["Hg", "2a", 0, 0.3518, 0.4695], ["Sn", "2a", 0, 0.6678, 0.9791], ["Se", "2a", 0, 0.3489, 0.8529], ["Se", "2a", 0, 0.6828, 0.3408], ["Se", "4b", 0.2554, 0.1562, 0.3665]], "relaxed_in": "r²SCAN+rVV10", "starting_structure": "a measured one from the Crystallography Open Database"}, "values": {"host_band_gap_eV": 0.48, "stable_charges": [1, 0], "transition_levels": [{"charges": "+1/0", "above_valence_band_eV": 0.48, "below_conduction_band_eV": 0.0, "kind": "shallow donor"}]}, "ground_state": {"method": "r²SCAN+rVV10", "program": "our DFT code", "energy_above_hull_meV_per_atom": 14, "magnetic_order": "none"}, "notes_on_the_results": {"notes": ["Charges from +1 to −1 were calculated, in a supercell of 48 atoms whose images lie 10.3 Å apart. There, at one mean-value k-point, away from Γ, VASP relaxed 46 defect structures with PBEsol, and then, with r²SCAN+rVV10, the best at each charge that the defect held. A relaxation stops, often at its first step in the second functional, once it is predicted to gain under 4 meV more in the first or 8 meV in the second, and that gain is counted. One that runs out of steps may have up to 50 meV left. The size correction (after Kumagai and Oba) uses a static permittivity taken as 12.4 to 16.6 by axis. In our DFT code's perturbation theory with r²SCAN a polar vibration is too near zero in frequency to fix the permittivity, and that vibration is taken as real and very soft. That functional gives this crystal next to no gap, so the permittivity is a rough one, from a coarse k-mesh that avoids the points of high symmetry. Each of three sites of Se had its own search through the charges. The numbers here are for the site Se3, on which the defect costs least in r²SCAN+rVV10, to within 0.05 eV, at a charge of +1.", "VASP then relaxed the perfect cell and three of the defect's structures in HSE06, on the same lattice but without dispersion forces. The perfect cell's atoms moved by up to 0.05 Å, which gained 0.08 eV, and the defect's structures were given the same moves beforehand. The valence-band top is the perfect cell's highest level, moved by r²SCAN's step from its k-point to the true top. The gap of 0.48 eV is HSE06's by our DFT code on r²SCAN's structure, plus the 0.05 eV by which relaxing widened it at the cell's k-point. Spin–orbit coupling is left out, and may narrow that gap by up to a few tenths of an eV.", "With r²SCAN+rVV10, VASP also relaxed the states that are stable or nearly so in a larger supercell, of 96 atoms whose images lie 13.3 Å apart, and corrected them likewise. That changed their energies by +0.02 eV at +1. HSE06 wasn't run in that cell, and its energies at those charges are given the same changes.", "As the Fermi level rises through the gap, the defect's charge goes from +1 to 0. (+1/0) is shallow: no deeper state of its electron was found, and a hydrogen-like model with a calculated band mass of 0.096 free-electron masses binds it by under 0.01 eV. No negative state was found to be stable in the gap.", "Counting from the valence-band top, the study from r²SCAN+rVV10's energies, in HSE06's gap of 0.43 eV on r²SCAN's structure, has (+1/0) shallow, under 0.01 eV from the conduction-band bottom by a hydrogen-like model.", "At a charge of +1, it has 1 Sn at 1.97 Å, where Se had 1 Sn at 2.55 Å, 2 Ag at 2.62 to 2.68 Å and 1 Hg at 2.67 Å (of which 2 Ag are now 3.11 to 3.48 Å away and 1 Hg is now 3.76 Å away), and lies 0.7 Å off the site.", "In HSE06 some of the charge is in a band at a charge of 0, so that state is left out.", "The defect's own relaxation in HSE06 gained 0.03 eV at +1 and 0.02 eV at −1.", "The levels on the other sites are only for information, and are from r²SCAN+rVV10's energies in the first supercell, counted from HSE06's valence-band top. On Se1 it costs 0.09 eV more in mid-gap, and has (+1/0) shallow, under 0.01 eV from the conduction-band bottom by a hydrogen-like model. On Se2 it costs 0.13 eV more in mid-gap, and has (+1/0) shallow, under 0.01 eV from the conduction-band bottom by a hydrogen-like model.", "These further numbers aren't settled. A state at a charge of 0 isn't counted, since some of the charge is in a band. If it is counted, then by HSE06's own states, at +1, 0 and −1, (+1/0) lies 0.91 eV inside the conduction band. The energy of so spread an electron depends on the cell. At its one k-point, the perfect crystal's lowest empty level lies 1.19 eV above the conduction-band bottom, and the electron gains up to 0.10 eV by exchange with itself.", "With so narrow a gap in r²SCAN the bands are far from parabolic, so the band mass is rough, and so is a shallow level's depth. Only the nearest neighbours are listed, so longer bonds may be left out. An element's sites are numbered in the order in which the structure lists them.", "In r²SCAN+rVV10 the crystal's bands meet or nearly do, so its step to the valence-band top is rough."]}, "run_times": {"this_property": ["Our DFT code, r²SCAN single point, 2 runs (16 atoms): 23 s (24 k-points) and 72 s (200 k-points) on 4 vCPUs (Intel Xeon).", "Our DFT code, r²SCAN single point with band energies (16 atoms, 120 k-points, bands at 127 k-points): 4 s on one H100 GPU.", "Our DFT code, r²SCAN single point with band energies, 2 runs (16 atoms, 120 k-points): 14 s (bands at 20 k-points) and 31 s (bands at 18 k-points) on 16 vCPUs.", "Our DFT code, r²SCAN single point with band energies (16 atoms, 54 k-points, bands at 4 k-points): 40 s on 4 vCPUs (Intel Xeon).", "Our DFT code, HSE06 single point with band energies, 2 runs (16 atoms, 36 k-points): 3.4 min (bands at 4 k-points) and 12 min (bands at 3 k-points) on 16 vCPUs (AMD EPYC).", "Our DFT code, HSE06 single point (16 atoms, 36 k-points): 9.7 min on 16 vCPUs (Intel Xeon).", "Our DFT code, r²SCAN DFPT permittivity and Born charges with their ground state (16 atoms, 3×3×3 k-mesh): 6.3 min on 16 vCPUs (AMD EPYC).", "Our DFT code, r²SCAN DFPT Γ-point phonons with their ground state (16 atoms, 3×3×3 k-mesh): 76 min on 16 vCPUs (AMD EPYC).", "pydefect, finite-size charge corrections, 48 runs: 2 to 3 s each on 4 vCPUs, summing to 1.8 min.", "Its runs, timed or not, include those on the perfect crystal, and the semilocal search for the defect's structures."]}}